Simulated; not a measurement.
{"formula": "ZrPd6Zn", "space_group": "P4/mmm", "property": "electric field gradients and quadrupole couplings", "method": {"name": "r²SCAN", "program": "our DFT code", "known_error": "In our tests on 74 crystals, 83 quadrupole couplings of various elements lay typically 10% from the measured ones, and within 25% four times in five, though small ones can be far off."}, "notes": ["The gradients are for atoms at rest. Vzz is the tensor's principal value of largest size. A coupling is the size of eQVzz/h, for the isotope's tabulated quadrupole moment Q (Stone, IAEA, INDC(NDS)-0833, 2021). A site's number counts its element's sites in the structure's order."], "caution": "Some of these results are doubtful; see the notes after them.", "structure": {"cell": {"a": 5.623, "c": 3.876}, "sites": [["Zr", "1a", 0, 0, 0], ["Pd", "2f", 0, 0.5, 0], ["Pd", "4k", 0.254, 0.254, 0.5], ["Zn", "1c", 0.5, 0.5, 0]], "relaxed_in": "r²SCAN", "starting_structure": "a calculated one from the Alexandria database"}, "values": {"sites": {"Zr": {"Vzz_1e21_V_per_m2": -3.34, "asymmetry": 0.0, "isotope": "91Zr", "quadrupole_coupling_size_MHz": 14.2, "highest_NQR_line_MHz": 4.26}, "Pd1": {"Vzz_1e21_V_per_m2": 11.8, "asymmetry": 0.25, "isotope": "105Pd", "quadrupole_coupling_size_MHz": 189, "highest_NQR_line_MHz": 55.9}, "Pd2": {"Vzz_1e21_V_per_m2": -7.63, "asymmetry": 0.18, "isotope": "105Pd", "quadrupole_coupling_size_MHz": 122, "highest_NQR_line_MHz": 36.3}, "Zn": {"Vzz_1e21_V_per_m2": 0.81, "asymmetry": 0.0, "Vzz_axis": "along c", "isotope": "67Zn", "quadrupole_coupling_size_MHz": 2.38, "highest_NQR_line_MHz": 0.715}}}, "ground_state": {"method": "r²SCAN", "program": "our DFT code", "energy_above_hull_meV_per_atom": 10, "magnetic_order": "none"}, "notes_on_the_results": {"notes": ["The gradient at Pd1 and Pd2 is what is left of large parts that cancel. In our repeats of gradients over 0.3 × 10²¹ V/m² that passed our other checks, our DFT code's and VASP's sizes differed by over a quarter at 3 of 36 sites of Pd and 12 of 55 of Pt.", "At Zr, Pd1 and Pd2, a coarser mesh of k-points may change the gradient by up to a quarter, or by 0.04 × 10²¹ V/m² where it is small."]}, "run_times": {"this_property": ["Our DFT code, r²SCAN single point with electric field gradients (8 atoms, 3,328 k-points): 21 s on 16 vCPUs (AMD EPYC).", "Our DFT code, r²SCAN single point with electric field gradients (8 atoms, 1,568 k-points): 35 s on 4 vCPUs (AMD EPYC).", "Together these used 7.9 vCPU-minutes."]}}